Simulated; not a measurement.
{"formula": "MnPd6Ge", "space_group": "P4/mmm", "property": "plasma frequency and Fermi velocity", "method": {"name": "r²SCAN", "program": "The DFT code and BoltzTraP2 26.3.1", "known_error": "In our tests on 28 metals, its plasma frequencies missed the measured ones by 13% in the median and were mostly too high, most of all in the magnets Fe and FeSn, at 1.7 and 2.6 times the measured."}, "notes": ["BoltzTraP2 interpolated the bands from 1092 irreducible k-points. The sums over the Fermi surface are at 300 K, without spin–orbit coupling. The plasma frequency is Drude's, unscreened. All electrons are taken to have one mean free path λ, which isn't calculated. Correlations that make electrons heavier are left out.", "These are the figures of the magnetic order that is given, and can change much with that order.", "The remaining notes are on the crystal's structure and ground state.", "r²SCAN can give a metal moments that are too large, or that the real one lacks, and can choose the wrong order."], "values": {"plasma_frequency_eV": 4.27, "rms_fermi_velocity_1e5_m_per_s": 3.93, "resistivity_times_mean_free_path_1e-16_ohm_m2": 12.5, "lowest_plasma_frequency_eV": 4.11, "highest_plasma_frequency_eV": 4.57, "resistivity_times_mean_free_path_along_best_axis_1e-16_ohm_m2": 10.6, "resistivity_times_mean_free_path_along_worst_axis_1e-16_ohm_m2": 13.8, "spin_polarisation_of_current_percent": 3}, "structure": {"cell": {"a": 3.929, "c": 7.679}, "sites": [["Mn", "1a", 0, 0, 0], ["Pd", "1c", 0.5, 0.5, 0], ["Pd", "1d", 0.5, 0.5, 0.5], ["Pd", "4i", 0, 0.5, 0.2537], ["Ge", "1b", 0, 0, 0.5]], "relaxed_in": "r²SCAN", "starting_structure": "a calculated one from the Alexandria database"}, "ground_state": {"method": "r²SCAN", "program": "dft", "energy_above_hull_meV_per_atom": 56, "magnetic_order": "ferromagnetic"}, "notes_on_the_results": {"notes": ["The plasma frequency is 4.11 eV in the ab plane and 4.57 along c, with a root mean square of 4.27.", "The resistivity times λ is 13.8 × 10⁻¹⁶ Ω m² in the ab plane and 10.6 along c, with a harmonic mean of 12.5.", "The mean plasma frequency is 3.06 eV for the majority spin and 2.98 eV for the minority spin, which add in squares. In these sums the two spins have 0.30 and 0.37 states per eV and atom, with root-mean-square velocities of 4.22 and 3.69 × 10⁵ m/s. With one relaxation time, the current's spin polarisation is 3%, in favour of the majority spin."]}, "run_times": {"this_property": ["r²SCAN single point with band energies, 9 runs (8 atoms, 784 k-points, spin-polarised): from 12 s (bands at 72 k-points) to 25 s (bands at 320 k-points) on 16 vCPUs (AMD EPYC), summing to 3.0 min.", "BoltzTraP2, band interpolation and Boltzmann transport, 4 runs (8 atoms, 15 bands): from 12 s (405 irreducible k-points) to 22 s (1,092 irreducible k-points) on 4 vCPUs (AMD EPYC), summing to 62 s.", "Together these used 53 vCPU-minutes."]}}